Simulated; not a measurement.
{"formula": "ZrNBr", "space_group": "R-3m", "property": "point defect", "of": {"defect": "interstitial H"}, "method": {"name": "HSE06 supercell at one k-point, with the atoms held where r²SCAN+rVV10 left them after a search in PBEsol, and corrected for its size", "program": "VASP 6.6.1, with our DFT code for the band gap and the permittivities, and pydefect 0.10.1 for the correction", "known_error": "Hydrogen's levels were 0.09 eV from measured ones on average in eight semiconductors."}, "notes": ["Charges from +1 to −1 were calculated, in a supercell of 48 atoms whose images lie 9.6 Å apart. There, at one mean-value k-point, away from Γ, VASP relaxed eleven defect structures with PBEsol, and then, with r²SCAN+rVV10, the best at each charge that the defect held. A relaxation stops, often at its first step in the second functional, once it is predicted to gain under 4 meV more in the first or 8 meV in the second, and that gain is counted. One that runs out of steps may have up to 50 meV left. The size correction (after Kumagai and Oba) uses a static permittivity of 5.9 to 14.4 by axis.", "Only its likeliest places were calculated, so a lower one may have been missed. Only the nearest neighbours are listed, so longer bonds may be left out.", "The remaining notes are on the crystal's structure and ground state.", "The gap in r²SCAN+rVV10 is typically 20 to 30% too narrow, by our tests."], "values": {"host_band_gap_eV": 2.37, "stable_charges": [1, -1], "transition_levels": [{"charges": "+1/-1", "above_valence_band_eV": 1.86, "below_conduction_band_eV": 0.5}]}, "structure": {"cell": {"a": 3.641, "c": 29.342}, "sites": [["Zr", "6c", 0, 0, 0.1224], ["N", "6c", 0, 0, 0.1961], ["Br", "6c", 0, 0, 0.3884]], "relaxed_in": "r²SCAN+rVV10", "starting_structure": "a calculated one from the Materials Project"}, "ground_state": {"method": "r²SCAN+rVV10", "program": "our DFT code", "energy_above_hull_meV_per_atom": 0, "magnetic_order": "none"}, "notes_on_the_results": {"notes": ["VASP then ran HSE06 on two of the defect's structures and on the perfect cell, with the atoms held. Those are the states that were stable in r²SCAN or might become so, and the hybrid hasn't tested any other charge. The valence-band top is the perfect cell's highest level, moved by r²SCAN's step from its k-point to the true top, and the gap of 2.4 eV is HSE06's by our DFT code.", "As the Fermi level rises through the gap, the defect's charge goes from +1 to −1. (+1/−1) lies 1.86 eV above the valence-band top and 0.50 eV below the conduction-band bottom. It takes more than one electron at once (negative U), and there the charge 0 lies 0.41 eV higher by a hydrogen-like estimate.", "Counting from the valence-band top, the study from r²SCAN+rVV10's energies, in the same gap, has (+1/−1) at 1.77 eV.", "At a charge of +1, it has 1 N at 1.04 Å. At a charge of −1, it has 3 Zr at 2.08 Å and 3 N at 2.25 Å."]}, "run_times": {"this_property": ["Our DFT code, r²SCAN single point, 2 runs (6 atoms): 6 s (100 k-points) and 9 s (432 k-points) on 4 vCPUs (AMD EPYC).", "Our DFT code, r²SCAN single point with band energies, 2 runs (6 atoms, 100 k-points): 7 s (bands at 33 k-points) and 8 s (bands at 81 k-points) on 4 vCPUs (AMD EPYC).", "Our DFT code, HSE06 single point with band energies (6 atoms, 100 k-points, bands at 1 k-point): 21 s on 16 vCPUs (AMD EPYC).", "Our DFT code, r²SCAN single point with band energies (6 atoms, 169 k-points, bands at 4 k-points): 6 s on 4 vCPUs (AMD EPYC).", "Our DFT code, r²SCAN DFPT Γ-point phonons, permittivity and Born charges with their ground state (6 atoms, 169 k-points, further k-points of its own for the field's response): 14 s on 16 vCPUs (AMD EPYC).", "pydefect, finite-size charge corrections, 13 runs: 2 to 3 s each on 4 vCPUs (AMD EPYC), summing to 28 s.", "Its runs, timed or not, include those on the perfect crystal, and the semilocal search for the defect's structures."]}}